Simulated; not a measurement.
{"formula": "Ba2In5Sn3", "space_group": "Ibam", "property": "orbital make-up of the electronic states", "method": {"name": "r²SCAN, with Löwdin's projections of the states", "program": "our DFT code", "known_error": "In our tests on 61 crystals, our DFT code and VASP agreed within 0.05 eV on a centre and 1 point on a share nine times in ten, but another choice of orbitals often changes a share by 10 to 60% of itself, and typically moves a centre by 0.1 eV, or by 0.3 for an early metal's d and 0.7 for a metal's p."}, "notes": ["Our DFT code projects the states on free atoms' orbitals, made orthogonal by Löwdin's method, and our own script averages over energy, so counts and shares are approximate.", "A shell's centre is the mean energy of the middle 80% of its filled states, over all its element's atoms, and its marks are the means around their 10% and 90% points. Its count includes its share of the bonds, so a formally empty shell has one too.", "Energies are from the Fermi level, and states are counted down to −17 eV. A shell may have gaps between its marks, so its centre is a mean and needn't be a level. Weight in a distant band can pull a mark far out, and the centre too.", "Densities of states are of both spins, and are converged to about 5%, except beside narrow peaks and in dips. Those at the Fermi level are averaged over about 0.1 eV, so beside a steep edge they take in its tail.", "The rest of the states lies in shells that aren't named, such as most elements' outer s, or in no orbital, as between the atoms. Most metals' empty p shells aren't projected on, so their neighbours' counts and shares take in part of that weight.", "The empty d shell of Ba is projected on for the shares, and not for the counts.", "The d shell of Ba is wide enough to take in part of the neighbours' states, so its weight at the Fermi level can be too high.", "These states are calculated without spin–orbit coupling, which would split Ba 5p, In 5p and Sn 5p.", "The remaining notes are on the crystal's structure and ground state.", "r²SCAN puts grey tin, the reference for Sn, about 0.1 eV per atom too far below white tin, the metal (against the real difference in Mehl et al., arXiv:2010.07168). So a metal's formation energy can be about 0.1 eV too high for each Sn atom, as our fit to measured intermetallics also finds, with a wide scatter. That changes its energy above the hull only where elemental Sn is a competing phase."], "values": {"filled_shells": {"Ba 5p": {"electrons_per_atom": 6.0, "centre_eV": -14.7, "lower_mark_eV": -14.8, "upper_mark_eV": -14.6}, "In 5s": {"electrons_per_atom": 1.2, "centre_eV": -5.64, "lower_mark_eV": -9.1, "upper_mark_eV": -1.6}, "In 5p": {"electrons_per_atom": 2.2, "centre_eV": -3.28, "lower_mark_eV": -8.4, "upper_mark_eV": -0.7}, "Sn 5s": {"electrons_per_atom": 1.4, "centre_eV": -7.53, "lower_mark_eV": -9.5, "upper_mark_eV": -3.0}, "Sn 5p": {"electrons_per_atom": 2.9, "centre_eV": -2.91, "lower_mark_eV": -6.6, "upper_mark_eV": -0.9}}, "states_at_the_fermi_level_per_eV_per_atom": 0.35, "mean_states_per_eV_per_atom_in_ranges_from_the_fermi_level": {"−1.5 to 0 eV": 0.37, "−0.3 to 0 eV": 0.32, "0 to 0.3 eV": 0.37, "0 to 1.5 eV": 0.5}, "shares_at_the_fermi_level_percent": {"In 5p": 37, "Sn 5p": 23, "Ba 5d": 18, "In 5s": 12, "Sn 5s": 5, "the rest": 5}, "states_at_the_fermi_level_per_eV_per_atom_of_its_element": {"Ba 5d": 0.32, "In 5s": 0.083, "In 5p": 0.26, "Sn 5s": 0.061, "Sn 5p": 0.26}}, "structure": {"cell": {"a": 11.209, "b": 15.02, "c": 7.473}, "sites": [["Ba", "8j", 0.2495, 0.3749, 0], ["In", "4a", 0, 0, 0.25], ["In", "8g", 0, 0.2487, 0.25], ["In", "8j", 0.1204, 0.6281, 0], ["Sn", "4b", 0.5, 0, 0.25], ["Sn", "8j", 0.1251, 0.1236, 0]], "relaxed_in": "r²SCAN", "starting_structure": "a calculated one from the Alexandria database"}, "ground_state": {"method": "r²SCAN", "program": "our DFT code", "energy_above_hull_meV_per_atom": 26, "magnetic_order": "none"}, "notes_on_the_results": {"notes": ["Within 1.5 eV of the Fermi level the density of states, per eV and atom and averaged over about 0.1 eV, is highest (0.70) at +0.80 eV. Within 1.5 eV of the Fermi level it is lowest (0.30) at −0.30 eV."]}, "run_times": {"this_property": ["Our DFT code, r²SCAN single point with density of states, 2 runs (20 atoms, 6×6×6 k-mesh, 11×11×11 k-mesh for the density of states): 4.3 to 4.5 min each on 16 vCPUs (Intel Xeon).", "Of these, the runs added for the analysis of the shells (methods run: r²SCAN) used 68 vCPU-minutes.", "Of these, the runs added for the analysis of the Fermi level (methods run: r²SCAN) used 72 vCPU-minutes.", "A calculation may also rest on runs that weren't added for it."]}}